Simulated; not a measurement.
{"step": "Ti(CH3)2* + H* → Ti(CH3)* + CH4*", "face": "Al₃Ti(110)", "about": "Part of a network of reactions for the thermal atomic layer deposition of Al3Ti on itself. The slab was cut from the crystal at rev-vdW-DF2's lattice (a = 3.833, c = 8.610 Å), and is 8.1 Å thick, with its lowest 57% of atoms held and Al outermost. In rev-vdW-DF2 it had the lowest surface energy of 23 endings of 9 low-index faces that aren't polar, each in its smallest cell, at chemical potentials midway between those of the film's equilibria with its two neighbouring solids. In rev-vdW-DF2's tests of this slab with Cl, CO and an adatom, a finer k-mesh than the energies' moved an energy of adsorption by up to 0.03 eV (1.9%), a wider cell (where the site was the same) by 0.007 eV (0.5%), and more held layers by 0.07 eV (4.5%), where the percentages are of those energies' mean size.", "method": "Plane-wave PAW DFT in our DFT code. rev-vdW-DF2 made the structures and vibrations, from starts that learned potentials proposed, and r²SCAN+rVV10, optB88-vdW and RPBE are single points on those structures. optB88-vdW is close kin to rev-vdW-DF2, so their agreement shows little, and RPBE has no dispersion, so it binds large fragments too weakly. A star marks what is adsorbed. Each fragment is alone in its cell on a clean face, where a film that grows is crowded and rough. Energies are electronic, with no zero-point energy unless they say so. The slab is Al66Ti18, with its lowest 48 atoms held, in a cell of 1.40 nm² by 25 Å, with a dipole correction. Its k-mesh is 2×2 shifted for structures and 3×3 shifted for energies, which are extrapolated from a Gaussian smearing of 0.2 eV. Each energy had a search for lower electronic states. rev-vdW-DF2's also tested for a magnet, and the other methods have spin only where it found one. Wavenumbers are with the slab held still, so by the reduced mass the stretch of a bond to one of its atoms is too low, by up to about half where that atom is much the lighter. Reactants and products are each at their lowest found, and apart, from runs that aren't among those timed here. Atoms count as bonded within 1.22 times the sum of their covalent radii plus 0.1 Å, and hollows of different stacking aren't told apart.", "search": "The learned potential PET-MAD began 18 scans and 40 guesses with the bonds half made, and refined the lowest, which it also tried at 24 other places. Another learned potential climbed from 32 copies of the lowest tops. DFT tried 3 of the lowest paths, and a lower one may exist. Moves between sites and conformers are taken to be faster than the step. One calculator jumped between all these structures, which is the likely cause of any warning on its trajectory's energy.", "known_errors": ["Against 15 barriers of small molecules on Ru, Rh, Ir and NiAl, derived from measurements (three are those of functionals that match molecular beams, one of them RPBE), the mean absolute error was 0.41 eV (46% of the mean size) in rev-vdW-DF2, 0.50 (55%) in r²SCAN+rVV10, 0.35 (39%) in optB88-vdW and 0.16 (18%) in RPBE. On average rev-vdW-DF2 put the 7 from the gas 0.56 eV (77%) too low, the 5 splittings on the surface 0.29 eV (31%) too low and the 3 recombinations 0.28 eV (22%) too high. In rev-vdW-DF2, 29 differences between them of over 0.2 eV (0.87 on average) were 58% off, and 86% had the right sign. So rev-vdW-DF2 missed our pass mark (0.2 eV and 25%, with differences under 50% off and 85% right in sign). RPBE met it. Trends between faces are barely tested. No measured case had a halogen, a precursor or a large ligand, or was on Mo or a silicide.", "In all 26 whole reactions that were checked against tabulated enthalpies (of metal halides, carbonyls and RuO₄), all four methods put the way from the gaseous precursor to the film too far uphill, by a mean 1.6 to 1.9 eV a molecule (47% to 57% of the mean size). Their spread doesn't show this error, and how it's shared among the steps is unknown.", "A random 162 steps were searched again on PET-MAD alone, about three times as hard and from another seed. In rev-vdW-DF2 its top was over 0.1 eV lower (about 14% of a typical barrier) in 24, and that much higher in 11. Only 10 of the lower ones were converged saddles that lead to the products, and those were at most 0.5 eV lower.", "As a test of the program alone, VASP made r²SCAN+rVV10 single points on the same structures for 1099 steps of smaller fragments without spin. Its barriers differed from our DFT code's by a mean 0.004 eV (0.6% of their mean size), and by at most 0.03."], "outcome": "The top is a saddle that was converged on DFT's forces, with a negative curvature along its mode. DFT relaxations from its two sides gave the structures before and after it. Those could stop at 0.05 eV/Å, so either may be a shelf and no true minimum. It's the highest point of a path of several stages, not all of which DFT followed.", "top_above_the_reactants_eV": {"rev-vdW-DF2": 0.76, "r²SCAN+rVV10": 0.83, "optB88-vdW": 0.77, "RPBE": 0.59, "range": "0.24 eV, 33% of their mean size (0.07 eV without RPBE)"}, "reaction_energy_eV": {"rev-vdW-DF2": 0.18, "r²SCAN+rVV10": 0.1, "optB88-vdW": 0.14, "RPBE": -0.22, "range": "0.40 eV, 250% of their mean size (0.08 eV without RPBE)", "signs": "differ, but only by RPBE's"}, "rates": {"about": "By transition-state theory, at kT/h over the highest in free energy of the top and the two sides, with no tunnelling, diffusion or count of equivalent paths. Where two fragments meet, a constant is per site, and is to be multiplied by both coverages. The adsorbate's atoms vibrate harmonically on a rigid slab, with imaginary modes and those under 50 cm⁻¹ raised to that, which understates the entropy of what is loosely bound.", "°C": [200, 300, 400], "forward": {"rev-vdW-DF2_zero_point_change_to_the_top_eV": -0.01, "rev-vdW-DF2_prefactor_over_the_top_at_300_°C_per_s": "3.2e+13", "log10_rate_constant_per_s": {"rev-vdW-DF2": [5.5, 6.9, 8.0], "r²SCAN+rVV10": [4.8, 6.4, 7.5], "optB88-vdW": [5.4, 6.9, 7.9], "RPBE": [7.3, 8.5, 9.3], "range": [2.5, 2.1, 1.8], "range_without_RPBE": [0.7, 0.5, 0.5]}}, "backward": {"rev-vdW-DF2_zero_point_change_to_the_top_eV": -0.14, "rev-vdW-DF2_prefactor_over_the_top_at_300_°C_per_s": "2.8e+10", "log10_rate_constant_per_s": {"rev-vdW-DF2": [5.7, 6.5, 7.1], "r²SCAN+rVV10": [4.2, 5.3, 6.1], "optB88-vdW": [5.3, 6.2, 6.8], "RPBE": [3.3, 4.6, 5.4], "range": [2.4, 1.9, 1.7], "range_without_RPBE": [1.5, 1.2, 1.0]}}}, "in_rev-vdW-DF2": {"apart": {"Ti(CH3)2*": "Ti to 4 Al and 1 Ti; C to 1 Al (×2)", "H*": "H to 2 Al and 1 Ti", "Ti(CH3)*": "Ti to 4 Al and 1 Ti; C to 1 Al", "CH4*": "no bond to the slab"}, "along_the_path": {"before": {"eV_against_the_top_on_the_structures_mesh": -0.85, "parting_Ti1–C2_Å": 2.38, "forming_C2–H10_Å": 2.91, "bonded": "Ti to 4 Al and 1 Ti; C to 1 Al (×2); H to 1 Al"}, "top": {"eV_against_the_top_on_the_structures_mesh": 0.0, "parting_Ti1–C2_Å": 2.22, "forming_C2–H10_Å": 1.53, "bonded": "Ti to 4 Al and 1 Ti; C to 1 Al; H to 1 Al"}, "after": {"eV_against_the_top_on_the_structures_mesh": -0.63, "parting_Ti1–C2_Å": 2.78, "forming_C2–H10_Å": 1.1, "bonded": "Ti to 4 Al and 1 Ti; C to 1 Al"}}, "at_the_top": {"bonds_to_the_slab_Å": {"Ti1–Ti(s)": [2.65], "Ti1–Al(s)": [2.71, 2.75, 2.83, 2.94], "C6–Al(s)": [2.17], "H10–Al(s)": [1.98]}, "own_bonds_Å": {"Ti1–C2": 2.22, "Ti1–C6": 2.25, "Ti1–H10": 1.82}, "bader_charge_e": -0.37, "bader_charges_e": {"Ti1": 1.03, "C2": -0.32, "C6": -0.73}, "work_function_eV": {"clean": 4.3, "with_it": 3.94}, "d_band_centre_of_the_bonded_atoms_when_clean_eV": 1.23, "largest_move_of_a_slab_atom_Å": 0.21, "wavenumbers_cm-1": "984i 77 97 114 141 183 185 225 247 271 361 383 401 482 576 784 838 1134 1145 1349 1367 1404 1412 1562 2694 2836 2924 2974 3013 3036", "structure_Å": "Ti1 0.00 0.00 1.25; C2 -1.31 0.29 3.02; H3 -1.49 -0.81 2.99; H4 -2.27 0.77 3.25; H5 -0.59 0.53 3.81; C6 1.64 -1.21 2.20; H7 0.88 -1.54 2.94; H8 1.86 -0.12 2.35; H9 2.58 -1.69 2.51; H10 -1.14 1.28 1.87; Ti(s) 0.31 0.02 -1.38; Al(s) -1.10 -2.18 -0.03; Al(s) 1.64 2.12 0.04; Al(s) 1.66 -2.04 0.19; Al(s) -1.07 2.22 0.13"}}, "notes_on_the_results": {"doubts": ["The minimum just before the top, with the reactants side by side, lies 0.11 eV below them apart, so the barrier from there is that much higher."]}, "run_times": ["a search for a fragment's poses with the learned potential PET-MAD (93 atoms): 446 s on 16 vCPUs (AMD EPYC).", "a search for a step's saddles with the learned potential PET-MAD (94 atoms): 1,913 s on 16 vCPUs (AMD EPYC).", "rev-vdW-DF2 search for a saddle and its ends in our DFT code, with the learned potential PET-MAD choosing the steps, 2 runs (94 atoms): 802 to 891 s each on 16 vCPUs (AMD EPYC, Intel Xeon).", "rev-vdW-DF2 relaxation of a slab in our DFT code (84 atoms): 22 s on 16 vCPUs (AMD EPYC).", "rev-vdW-DF2 single point on a slab in our DFT code, with a search for lower electronic states, 3 runs (84 to 94 atoms): 16 to 228 s each on 16 vCPUs (AMD EPYC).", "r²SCAN+rVV10 single point on a slab in our DFT code, with a search for lower electronic states, 2 runs (84 to 94 atoms): 87 to 121 s each on 16 vCPUs (AMD EPYC).", "optB88-vdW single point on a slab in our DFT code, with a search for lower electronic states, 2 runs (84 to 94 atoms): 23 to 36 s each on 16 vCPUs (AMD EPYC).", "RPBE single point on a slab in our DFT code, with a search for lower electronic states, 2 runs (84 to 94 atoms): 21 to 34 s each on 16 vCPUs (AMD EPYC).", "searches for saddles and their ends with a learned potential, and not DFT (94 atoms): 8 s on one shared H100.", "rev-vdW-DF2 force constants of an adsorbate by finite differences in our DFT code, 2 runs (94 atoms): 1,123 to 1,181 s each on 16 vCPUs (Intel Xeon)."]}